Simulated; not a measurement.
{"formula": "Ba2SrWO6", "space_group": "I4/m", "property": "elastic stiffness", "method": {"name": "r²SCAN, from the stresses under small strains with the atoms relaxed, at 0 K", "program": "dft", "known_error": "In our tests of r²SCAN on semiconductors and insulators without moments, the bulk modulus was typically 6% from the measured one (167 crystals), and the shear modulus 4%, mostly too high (57)."}, "notes": ["The values leave out spin–orbit coupling.", "The remaining notes are on the crystal's structure and ground state.", "In a wide-gap oxide of Ti, V, Nb, Ta, Mo or W, the gap in r²SCAN is typically 0 to 15% below the measured edge of absorption, by our tests."], "caution": "Some of these results are doubtful; see the notes after them.", "structure": {"cell": {"a": 6.028, "c": 8.701}, "sites": [["Ba", "4d", 0, 0.5, 0.25], ["Sr", "2a", 0, 0, 0], ["W", "2b", 0, 0, 0.5], ["O", "4e", 0, 0, 0.2779], ["O", "8h", 0.227, 0.3337, 0]], "relaxed_in": "r²SCAN", "starting_structure": "a calculated one from the Open Quantum Materials Database"}, "values": {"bulk_modulus_GPa": null, "shear_modulus_GPa": null, "young_modulus_GPa": null, "poisson_ratio": null, "elastically_stable": null, "elastic_constants_GPa": null, "density_g_per_cm3": 6.74}, "ground_state": {"method": "r²SCAN", "program": "dft", "energy_above_hull_meV_per_atom": 0, "magnetic_order": "none"}, "notes_on_the_results": {"notes": ["A strain of about 1% moves atoms by up to 0.23 Å, too far for the stresses to be taken as linear in it, so there are no reliable elastic constants. The crystal is very soft along that motion, or unstable. Atoms of the site O1, counting that element's sites in the structure's order, move furthest, one of them roughly along [1−10], under the strain ε₃ = −1%, ε₄ = −1.5%, ε₆ = −1.5% (x along a and y in the plane of a and b).", "A linear fit to the stresses all the same gives, in GPa, C₁₁ = 169, C₁₂ = 84.7, C₁₃ = 76.3, C₃₃ = 221, C₄₄ = −7.6, C₆₆ = 78.7, C₁₆ = −13.3 (atoms relaxed under strains of about 1%, x along a and y in the plane of a and b). By those the crystal would be mechanically unstable, but such a fit can't show that it is. These numbers may be far off, and don't count as results."]}, "run_times": {"this_property": ["r²SCAN relaxation in a fixed cell for the elastic constants, 4 runs (10 atoms, 5×5×5 k-mesh): from 5 s (4 steps) to 19 s (6 steps) on 16 vCPUs, summing to 41 s."]}}